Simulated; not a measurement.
{"material": "amorphous SiO₂/largely crystalline HfO₂ with an oxide layer of 50% Al and 50% Ti, at 3.6×10¹⁴ cations/cm²", "family": "thinner and thicker dipole layers between amorphous silica and largely crystalline hafnia", "design": {"dopant": "Al", "codopant": "Ti", "share": 50, "cations": 4}, "added_cations_1e14_per_cm2": {"Al": 1.81, "Ti": 1.81}, "method": "Learned potentials made this structure. NEP89 quenched the two films, and PET-MAD relaxed them, and then, with every mass set to 25 u, melted the middle of the stack at 5000 K, held it at 3200 K for 4.5 ps, cooled it to 1400 K in 9 ps and then to 100 K, and relaxed it. r²SCAN at 500 eV (PAW, Γ point, dipole correction) then relaxed it for up to 12 steps, towards 0.12 eV/Å. Atoms tagged 0 stayed where the potentials put them, and those tagged 2 moved as one body. The undoped stacks' and crystalline oxides' values were calculated beforehand in the DFT code, with the same PAW files. A threshold shift is the vacuum step of a blank, which is the same stack with a layer of HfO₂, less this stack's. The blank's layer has as many cations as this one. What HSE06 adds to the blank is taken from a blank with eight. No cell was tested for whether bonds still join the silica to the hafnia.", "check_against_measurements": "At this dose the method failed its check. With La, Al and Y, mean shifts from the blank were 0.165 V off, where predicting no shift gives 0.166, though the three came out in the measured order. From the stack with no layer, which wasn't the check's zero, they were 0.05 V off. The measured values were interpolated or scaled from other doses, and the other elements and quantities are unchecked at this one. Measured with Al alone, in other stacks: +40 mV for each 10¹⁴/cm² (Suarez-Segovia et al., IEEE Electron Device Letters), and +0.12 V for 0.56 nm of its oxide (Zheng et al., IEEE Transactions on Electron Devices, 2022). Measured with Ti alone, in other stacks: about +0.25 V for 1 nm of its oxide (Maeng et al., Applied Physics Letters 96, 082905, 2010).", "limits": "There is no silicon channel, gate metal or fixed charge, and the layer was put at the interface by hand. The potentials have no explicit long-range electrostatics. PET-MAD's energies favour large dipoles more than r²SCAN's do, so it probably exaggerates differences between layers. The slab's free faces can set its gap. The melt's height is fixed by an assumed volume for each oxide, which the added thickness mostly repeats.", "note": "This is one small glass. Its step scatters from glass to glass by 0.6 to 1.2 V, depending on the layer, so only the mean of many is a prediction. A state's shares are as the DFT code divides it among the atoms, and another division would give other shares.", "zero_of_the_shifts": "The blank only adds HfO₂ to HfO₂, which should shift nothing, yet its vacuum step lies 0.21 ± 0.05 V from that of the stack with no layer, for an unknown cause. So the zero of these shifts is unsure by about that much, and those from the blank were mostly more negative than the measured ones.", "threshold_shift_of_all_cells_V": {"mean": 0.027, "standard_error": 0.071, "cells": 127, "mean_from_the_stack_with_no_layer": 0.244}, "r2SCAN": {"vacuum_step_hafnia_less_silica_eV": -1.644, "slab_gap_eV": 3.628, "highest_filled_state_shares": {"O": 0.95, "Si": 0.0, "Hf": 0.04, "Ti": 0.0, "Al": 0.0}, "lowest_empty_state_shares": {"O": 0.2, "Si": 0.02, "Hf": 0.02, "Ti": 0.76, "Al": 0.0}, "threshold_shift_V": -0.603, "largest_force_left_eV_per_angstrom": 0.035, "dopants": {"Al": {"effective_coordination_number": 4.27, "oxygen_bond_angstrom": 1.793, "share_of_its_oxygens_on_Si": 0.67, "share_of_its_oxygens_on_Hf": 0.33}, "Ti": {"effective_coordination_number": 3.95, "oxygen_bond_angstrom": 1.822, "share_of_its_oxygens_on_Si": 0.5, "share_of_its_oxygens_on_Hf": 0.38}}, "Si_O_Si_bridges": 42, "oxygens_on_one_Si": 12, "O_O_bonds": 0}, "structure_from_the_learned_potentials": {"cell_angstrom": [10.5, 10.5, 28.0], "elements": "O O O O Si Si O Si Si Si Si O O Si O O O O Si O O O Si O O O Si Si O Si Si Si Si O O O O Si O O O Si O Si O O O O Si O O O O O O Si Si O Si O O O O O Si O O O O Si O O Hf O O O O O O O O O O O O O O Hf O Hf O Hf O O Hf O O O O O Hf Hf O Hf O O O O O Hf O Hf Hf Hf O Hf O Hf O Hf O O O O O O Hf Hf Hf O Hf O O O Hf Hf Hf O O O O Hf Hf O O Ti O O O Al O Al O Ti O", "tags": "11100110101111110100100100100100010101110111101110000011010011101010010111211112112221122211221212112121222222211222121212121112221211212112111211111111111", "positions_angstrom": [[1.12, 3.59, 11.29], [9.356, 9.521, 12.442], [4.566, 4.166, 14.136], [1.158, 9.436, 7.496], [10.282, 9.322, 8.302], [7.617, 6.921, 11.745], [4.837, 8.366, 14.531], [3.871, 9.848, 6.81], [0.396, 3.444, 12.795], [7.702, 5.45, 6.762], [4.177, 0.089, 9.622], [4.909, 7.647, 11.22], [1.119, 6.152, 11.01], [0.158, 6.308, 12.309], [7.404, 8.344, 10.987], [9.426, 2.773, 12.645], [6.388, 6.367, 6.563], [0.98, 0.478, 11.926], [8.786, 3.986, 9.155], [4.925, 8.612, 6.64], [10.26, 4.588, 9.336], [4.45, 1.598, 9.132], [5.206, 7.167, 7.323], [9.169, 1.033, 10.743], [5.641, 7.363, 8.888], [8.546, 9.056, 5.722], [6.252, 7.644, 14.558], [4.771, 2.083, 7.619], [7.656, 3.997, 6.027], [1.146, 4.781, 10.121], [1.164, 9.407, 5.884], [3.706, 4.853, 8.219], [9.131, 0.048, 6.125], [4.658, 5.099, 9.568], [3.899, 6.18, 7.283], [8.13, 3.491, 10.501], [9.299, 10.493, 7.755], [8.422, 2.256, 11.486], [5.963, 9.924, 12.53], [6.079, 6.097, 15.312], [9.624, 7.906, 7.842], [10.116, 10.314, 11.271], [2.197, 8.945, 15.169], [6.516, 0.85, 13.152], [5.615, 9.949, 9.952], [0.422, 7.996, 5.476], [3.274, 10.459, 10.936], [6.73, 5.839, 10.924], [5.413, 6.418, 10.175], [3.931, 3.467, 7.387], [6.352, 2.299, 7.486], [4.395, 0.877, 6.575], [0.125, 0.099, 5.419], [2.744, 9.601, 5.626], [9.951, 9.43, 15.123], [2.562, 0.718, 12.168], [9.46, 7.758, 6.206], [0.597, 9.341, 18.64], [7.792, 2.586, 6.833], [8.871, 6.288, 5.986], [0.647, 7.477, 13.285], [6.932, 1.852, 11.957], [9.146, 6.5, 11.787], [8.246, 1.367, 5.843], [5.923, 8.977, 11.191], [8.867, 2.793, 8.044], [1.091, 2.715, 14.088], [2.251, 5.004, 8.917], [7.91, 5.144, 8.367], [5.07, 4.781, 15.517], [3.472, 9.816, 8.398], [10.47, 9.452, 9.917], [1.349, 2.465, 16.097], [3.338, 9.526, 18.935], [1.623, 9.404, 22.578], [7.38, 8.757, 15.036], [3.831, 4.966, 16.581], [3.824, 10.355, 16.559], [5.834, 5.797, 18.583], [6.866, 5.906, 22.581], [6.248, 0.707, 16.892], [3.226, 2.395, 15.72], [1.938, 7.654, 20.762], [9.681, 9.409, 22.529], [9.677, 5.913, 22.536], [8.686, 7.469, 16.932], [8.615, 2.432, 18.941], [5.718, 0.656, 22.15], [4.468, 4.163, 20.568], [8.31, 5.91, 21.059], [6.243, 7.756, 17.093], [4.827, 7.719, 18.513], [4.468, 0.656, 20.563], [7.194, 4.158, 20.765], [9.93, 7.636, 18.474], [7.193, 0.658, 20.765], [3.278, 5.7, 18.967], [4.424, 5.916, 22.526], [8.552, 5.913, 18.946], [0.985, 4.399, 16.672], [5.722, 4.158, 22.153], [4.699, 0.679, 18.327], [7.192, 7.658, 20.768], [4.633, 4.049, 18.464], [1.941, 0.656, 20.761], [9.72, 0.658, 20.575], [9.68, 2.408, 22.53], [6.867, 9.408, 22.581], [1.938, 4.16, 20.756], [3.056, 9.406, 21.045], [4.425, 9.409, 22.518], [10.104, 0.67, 18.415], [2.141, 9.351, 17.273], [0.475, 0.656, 22.156], [9.719, 4.16, 20.576], [5.718, 7.657, 22.154], [0.524, 2.482, 18.19], [0.476, 4.157, 22.157], [7.798, 0.684, 14.086], [0.473, 7.655, 22.16], [0.6, 5.924, 18.732], [1.622, 5.903, 22.579], [8.575, 9.358, 18.85], [1.623, 2.41, 22.572], [6.035, 3.921, 16.554], [3.425, 2.41, 18.797], [7.411, 2.357, 17.304], [3.058, 5.908, 21.048], [8.308, 9.408, 21.057], [4.425, 2.408, 22.517], [9.998, 4.186, 18.433], [6.867, 2.407, 22.577], [5.87, 9.518, 18.715], [1.072, 0.562, 16.804], [8.31, 2.407, 21.056], [2.118, 5.948, 17.346], [3.057, 2.409, 21.043], [5.944, 2.459, 18.675], [0.838, 7.515, 16.747], [9.72, 7.655, 20.575], [8.553, 4.182, 16.981], [7.365, 5.951, 17.271], [7.347, 9.477, 17.202], [4.467, 7.656, 20.565], [8.721, 0.74, 16.987], [3.829, 2.435, 13.963], [3.346, 7.612, 17.196], [3.117, 0.265, 13.636], [0.2, 4.991, 13.252], [8.63, 9.686, 14.021], [5.367, 1.506, 14.075], [3.776, 9.697, 14.864], [3.139, 2.252, 12.266], [0.619, 8.173, 14.938], [6.968, 7.09, 13.214]]}, "structure_after_r2SCAN": {"cell_angstrom": [10.5, 10.5, 28.0], "elements": "O O O O Si Si O Si Si Si Si O O Si O O O O Si O O O Si O O O Si Si O Si Si Si Si O O O O Si O O O Si O Si O O O O Si O O O O O O Si Si O Si O O O O O Si O O O O Si O O Hf O O O O O O O O O O O O O O Hf O Hf O Hf O O Hf O O O O O Hf Hf O Hf O O O O O Hf O Hf Hf Hf O Hf O Hf O Hf O O O O O O Hf Hf Hf O Hf O O O Hf Hf Hf O O O O Hf Hf O O Ti O O O Al O Al O Ti O", "tags": "11100110101111110100100100100100010101110111101110000011010011101010010111211112112221122211221212112121222222211222121212121112221211212112111211111111111", "positions_angstrom": [[1.147, 3.543, 11.295], [9.576, 9.381, 12.396], [5.194, 3.875, 14.069], [1.158, 9.436, 7.496], [10.282, 9.322, 8.302], [7.786, 6.888, 11.632], [5.266, 8.418, 14.571], [3.871, 9.848, 6.81], [0.411, 3.446, 12.802], [7.702, 5.45, 6.762], [4.224, 0.072, 9.606], [5.061, 7.603, 11.222], [1.26, 6.106, 11.008], [0.319, 6.299, 12.307], [7.563, 8.271, 10.799], [9.384, 2.931, 12.636], [6.388, 6.367, 6.563], [1.054, 0.561, 11.882], [8.786, 3.986, 9.155], [4.925, 8.612, 6.64], [10.251, 4.58, 9.4], [4.45, 1.598, 9.132], [5.206, 7.167, 7.323], [9.139, 1.005, 10.89], [5.641, 7.363, 8.888], [8.546, 9.056, 5.722], [6.61, 7.582, 14.529], [4.771, 2.083, 7.619], [7.656, 3.997, 6.027], [1.176, 4.742, 10.129], [1.164, 9.407, 5.884], [3.706, 4.853, 8.219], [9.131, 0.048, 6.125], [4.688, 5.086, 9.557], [3.899, 6.18, 7.283], [8.067, 3.409, 10.448], [9.299, 10.493, 7.755], [8.394, 2.282, 11.543], [6.255, 9.805, 12.416], [6.484, 5.991, 15.218], [9.624, 7.906, 7.842], [10.203, 10.325, 11.268], [2.719, 8.894, 15.106], [6.751, 0.636, 13.198], [5.671, 9.924, 9.898], [0.422, 7.996, 5.476], [3.354, 10.464, 10.94], [6.855, 5.8, 10.852], [5.5, 6.374, 10.156], [3.931, 3.467, 7.387], [6.352, 2.299, 7.486], [4.395, 0.877, 6.575], [0.125, 0.099, 5.419], [2.744, 9.601, 5.626], [10.407, 9.396, 15.047], [2.642, 0.746, 12.154], [9.46, 7.758, 6.206], [1.137, 9.195, 18.58], [7.792, 2.586, 6.833], [8.871, 6.288, 5.986], [0.914, 7.462, 13.234], [6.941, 1.878, 12.17], [9.316, 6.464, 11.744], [8.246, 1.367, 5.843], [6.089, 8.908, 11.071], [8.867, 2.793, 8.044], [1.01, 2.617, 14.07], [2.251, 5.004, 8.917], [7.91, 5.144, 8.367], [5.576, 4.618, 15.434], [3.472, 9.816, 8.398], [10.523, 9.506, 9.895], [1.596, 2.333, 15.969], [3.879, 9.363, 18.866], [2.178, 9.252, 22.509], [7.846, 8.584, 14.998], [4.309, 4.801, 16.461], [4.258, 10.379, 16.531], [6.359, 5.641, 18.513], [7.42, 5.753, 22.511], [6.754, 0.557, 16.855], [3.446, 2.37, 15.45], [2.492, 7.501, 20.692], [10.236, 9.256, 22.459], [10.232, 5.76, 22.466], [9.166, 7.361, 16.894], [9.132, 2.281, 18.877], [6.273, 0.504, 22.08], [5.023, 4.011, 20.499], [8.865, 5.757, 20.99], [6.719, 7.596, 17.019], [5.314, 7.558, 18.434], [5.022, 0.504, 20.494], [7.748, 4.006, 20.696], [10.463, 7.51, 18.397], [7.747, 0.505, 20.695], [3.801, 5.564, 18.872], [4.978, 5.764, 22.457], [9.08, 5.768, 18.866], [1.437, 4.268, 16.616], [6.277, 4.005, 22.083], [5.227, 0.542, 18.28], [7.747, 7.505, 20.698], [5.142, 3.908, 18.386], [2.496, 0.504, 20.692], [10.275, 0.505, 20.505], [10.234, 2.255, 22.46], [7.421, 9.255, 22.512], [2.493, 4.007, 20.686], [3.61, 9.253, 20.976], [4.98, 9.256, 22.449], [10.606, 0.515, 18.342], [2.67, 9.249, 17.2], [1.03, 0.503, 22.086], [10.274, 4.007, 20.506], [6.272, 7.504, 22.084], [1.004, 2.345, 18.11], [1.031, 4.004, 22.087], [8.097, 0.538, 14.04], [1.028, 7.502, 22.09], [1.133, 5.804, 18.659], [2.177, 5.75, 22.51], [9.113, 9.23, 18.79], [2.177, 2.257, 22.503], [6.539, 3.788, 16.485], [3.952, 2.27, 18.731], [7.922, 2.214, 17.25], [3.613, 5.755, 20.978], [8.863, 9.255, 20.988], [4.98, 2.256, 22.448], [10.511, 4.066, 18.357], [7.421, 2.255, 22.507], [6.394, 9.348, 18.652], [1.522, 0.425, 16.741], [8.865, 2.255, 20.986], [2.612, 5.817, 17.249], [3.612, 2.256, 20.974], [6.465, 2.334, 18.614], [1.32, 7.399, 16.642], [10.275, 7.502, 20.506], [9.056, 4.035, 16.911], [7.874, 5.814, 17.205], [7.843, 9.314, 17.166], [5.022, 7.503, 20.496], [9.222, 0.603, 16.909], [4.224, 2.286, 13.844], [3.831, 7.478, 17.116], [3.214, 0.251, 13.585], [0.352, 5.0, 13.28], [9.013, 9.575, 14.016], [5.497, 0.92, 14.216], [4.272, 9.866, 14.758], [3.275, 2.273, 12.277], [1.115, 8.164, 14.875], [7.17, 7.082, 13.103]]}, "run_times": ["melt and quench of 2 cells with the learned potential PET-MAD, 64 runs (155 atoms): 1,878 to 4,129 s each on 4 vCPUs (AMD EPYC, Intel Xeon).", "r²SCAN relaxation, 128 runs (155 atoms): 105 to 705 s each on 16 vCPUs (AMD EPYC, Intel Xeon).", "HSE06 single point, 4 runs (155 atoms): 358 to 824 s each on 16 vCPUs (AMD EPYC, Intel Xeon)."]}